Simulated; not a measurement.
{"formula": "CeSbN", "space_group": "P4/nmm", "property": "band gap", "method": {"name": "HSE06, without phonons or spin–orbit coupling, but for the values that name the coupling", "program": "dft", "known_error": "In our tests HSE06 closed several narrow gaps, of up to 0.3 eV, and an optical one of 0.75 eV. A zero can also be false where the real crystal has a lower symmetry."}, "notes": ["The calculation keeps the crystal's symmetry, so it could miss a gap that needs orbitals or charges to order, or atoms to pair.", "The remaining notes are on the crystal's structure and ground state.", "r²SCAN leaves the 4f electron of trivalent Ce at the Fermi level, which can make an insulator a metal. A partly filled 4f shell has several states in r²SCAN, and a calculation can end in one that is up to 0.1 eV per atom above the lowest."], "caution": "The crystal's structure or ground state is in some doubt; see the notes after the results.", "values": {"band_gap_eV": 0.0, "band_gap_with_spin_orbit_eV": 0.0}, "structure": {"origin_choice": 2, "cell": {"a": 4.109, "c": 7.788}, "sites": [["Ce", "2c", 0.25, 0.25, 0.1339], ["Sb", "2c", 0.25, 0.25, 0.5602], ["N", "2a", 0.75, 0.25, 0]], "relaxed_in": "r²SCAN", "starting_structure": "a calculated one from the Alexandria database"}, "ground_state": {"method": "r²SCAN", "program": "dft", "energy_above_hull_meV_per_atom": 0, "band_gap_eV": 0.0, "band_gap_with_spin_orbit_eV": 0.0, "magnetic_order": "none"}, "notes_on_the_results": {"notes": ["When HSE06 is made self-consistent with spin–orbit coupling, there is still no gap.", "The remaining notes are on the crystal's structure and ground state.", "Spin–orbit coupling takes the ground state's density of states at the Fermi level from 0.47 to 0.66 per eV per atom. So large a change may come from a sharp peak, and is then unreliable."]}, "run_times": {"this_property": ["HSE06 single point with band energies (6 atoms, 128 k-points, bands at 6 k-points): 2.1 min on 16 vCPUs (Intel Xeon).", "HSE06 single point (6 atoms, 128 k-points): 13 s on 16 vCPUs (AMD EPYC).", "r²SCAN+SOC single point with band energies (6 atoms, 192 k-points, with a search for the band edges over many further k-points): 27 s on 16 vCPUs (Intel Xeon).", "HSE06+SOC single point with band energies (6 atoms, 128 k-points, bands at 3 k-points): 7.8 min on 16 vCPUs (Intel Xeon).", "Together these used 2.8 vCPU-hours."]}}